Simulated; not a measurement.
{"defect": "interstitial O", "place": "2.2 Å from the electrode's outer plane at interface 1", "stack": "amorphous HfO₂ between Ru(0001) electrodes", "series": ["Interstitial O, in a stack of amorphous HfO₂ between Ru(0001) electrodes, by its depth", "Interstitial O at the interface, for amorphous HfO₂ between electrodes, by the electrode", "Interstitials at interface 1, in a stack of amorphous HfO₂ between Ru(0001) electrodes, by the element"], "model": "The clean cell has 204 atoms and an area of 95 Å², with sides of 9.8 and 9.8 Å. It repeats the electrode and the oxide with no vacuum, so it's a shorted capacitor with two interfaces, whose outer planes of metal are 19.0 Å apart. The electrode is 5 atomic planes of hcp Ru(0001). It has r²SCAN's lattice. The oxide has its exact formula, with no further oxygen for the electrode. So thin a glass lies partly in layers along the electrodes. The learned potential PET-MAD melted the oxide and cooled it over 19 ps to its bulk's density, with springs that kept the electrode whole and the layers from mixing. r²SCAN took the lowest of 2 such stacks, tried 14 local disturbances on it (none of the last round lowered it by over 0.06 eV), and relaxed its atoms and period. It is one model, and a real interface has many structures. A barrier comes from a straight line through the oxide's inner potentials, extended towards the metal, though in a glass they can bend. ", "method": "Plane-wave PAW DFT, with waves that fade out about a cutoff of 510 eV and end at 561, a shifted 2×2×1 k-mesh and 0.2 eV of Gaussian smearing, extrapolated to none. The meta-GGA r²SCAN relaxed all the atoms. The screened hybrid HSE06, the meta-GGA LAK and the GGA PBEsol are single points on its structures. Each functional's last run had a search for lower electronic states, and a free spin unless a note says otherwise. A hybrid gives the oxide the widest gap of these, and is the least suited to the metal. The learned potential PET-MAD tried it in 14 voids of this region, and relaxed 30 more starts around the best. r²SCAN relaxed 3 of the resulting forms. Before r²SCAN's lowest form was chosen, another learned potential relaxed 64 distortions of the best so far, and r²SCAN relaxed 3 of the new forms that it gave. The lattice is the clean stack's. Every formation energy includes r²SCAN's step to a 4×4×1 mesh, which is +0.00 eV. The oxide's band edges are its bulk's in the same functional, lined up by the potential at its inner atoms. A glass's lie in the tails of its bands. The cell is neutral, so any charge on the defect comes from the electrodes, whose Fermi level sets it. Every value is for this cell's 10.5 × 10¹³ defects per cm², with no correction to a lone defect. Inside the oxide that density favours smaller charges, lowers a positive defect's levels and raises a negative one's. No value has vibrations or temperature.", "known_errors": "Against 10 measured barriers for electrons, in stacks with stoichiometric interfaces, HSE06 was 1.34 eV off on average (42% of their size), mostly too low. That failed our check, as it did no better between like cases than predicting no change. Against 8 measured barriers for electrons, in stacks with oxidised interfaces, HSE06 was 0.80 eV off on average (25% of their size), mostly too low. That failed our check, as it did no better between like cases than predicting no change. A defect's shift of the barrier had the measured sign in 9 of 9 cases in HSE06, as a median over sites, though 7 of those medians were under 0.1 eV. No formation energy or size of a shift was checked. Where this model's barriers differ from a real gate's, a defect inside the oxide can take another charge there, and its energy differs by about its charge times that. In r²SCAN, doubling the cell's area (at one k-point) lowered the formation energies of charged defects inside the oxide by 0.07 to 0.21 eV in HfO₂ (four cases, averaging 3.5% of their mean size) and by 0.4 to 0.5 eV in SiO₂ (three, 23%). It moved two in amorphous Al₂O₃ by −0.1 and +0.7 eV, the second of which had rebuilt the small cell's glass, and two at an interface by up to 0.06 eV. A harder search, from other random starts, agreed within 0.02 eV in 22 of 23 sampled cases, and lowered one O vacancy in a glass by 1.4 eV (23%). Both used only PET-MAD. Further starts from another learned potential lowered 5 of 50 cases by over 0.1 eV, by a median of 0.4 eV (19%) and up to 4.8, and the method says whether this case had those. No search annealed, so a lower form can still be missed, above all in a glass.", "notes": ["In r²SCAN the bonding also changed over 5 Å from the defect (Ru68–O183), which is particular to this model, and the bands' shifts include that dipole.", "The barrier's shift is this form's, and not the defect's in general. In r²SCAN another form, in which no atom has left its site, is 0.45 eV higher, and at this cell's density shifts it by +0.09 eV instead of −0.06.", "With a free spin HSE06 makes a false magnet of this electrode (0.26 μB on its average atom), so its values here have no spin.", "In LAK the spins of far atoms differ from the clean stack's, which adds noise to that energy."], "conventions": "A formation energy exchanges atoms with O₂ molecules. Edges and peaks count from the Fermi level, and the near atoms' places from the defect, with z rising through the oxide from interface 1 to 2. The barrier runs from the Fermi level to the oxide's conduction edge. The bands' shift fades towards a far electrode because the two are shorted. The barrier's shift follows that of the bands back to the nearer interface, and a positive one raises the electrode's effective work function. A peak is one in the density of Kohn–Sham states on the oxide's atoms near the defect, between −5 and +2.8 eV, and isn't a charge transition level. An orbital of both spins that lay wholly on those atoms would count as two states.", "formation_energy_eV": {"HSE06": -3.49, "LAK": -3.46, "r²SCAN": -3.65, "PBEsol": -3.62}, "electron_barrier_of_the_clean_interface_eV": {"HSE06": 2.34, "LAK": 1.93, "r²SCAN": 1.87, "PBEsol": 1.6}, "shift_of_that_barrier_eV": {"HSE06": -0.06, "LAK": -0.06, "r²SCAN": -0.06, "PBEsol": -0.07}, "agreement_of_the_functionals": {"formation_energy": "the same sign in all, with a spread of 0.19 eV, or 5% of its mean size", "shift_of_the_barrier": "the same sign in all, with a spread of 0.01 eV, or 16% of its mean size"}, "relaxed_structure": {"r²SCAN": {"bonds_angstrom": {"O205": {"Hf108": 2.04, "Hf103": 2.14, "Ru62": 2.17, "Hf157": 2.4}}, "new_bonds_between_host_atoms_angstrom": {"Ru64–O114": 2.29, "Ru68–O183": 2.13, "Hf77–O158": 2.59, "Hf77–O168": 1.99}, "broken_bonds_angstrom": {"Hf77–O183": 3.31, "Hf108–O168": 3.02}, "largest_move_of_a_host_atom_angstrom": {"within 5 Å": 1.2, "beyond": 0.31}, "near_atoms_angstrom": {"O205": [0.0, 0.0, 0.0], "Hf108": [0.97, 1.71, 0.56], "Hf103": [-1.91, -0.91, 0.35], "Ru62": [0.26, 0.31, -2.13], "Hf157": [1.5, -1.82, 0.45], "O141": [2.08, -0.05, 1.27], "O86": [-0.4, -2.48, 0.11], "O168": [-1.9, 1.13, 1.3], "Ru63": [-0.4, -2.3, -2.14], "O152": [0.71, 1.67, 2.64], "Ru66": [-2.34, -0.27, -2.25], "O191": [-1.72, -1.19, 2.54], "O132": [2.83, 1.77, -0.17], "O89": [1.18, -2.04, 2.54], "Ru65": [-1.56, 2.3, -2.22], "Ru74": [2.28, -1.62, -2.21], "Hf150": [-1.27, 0.99, 3.29]}}}, "other_minima_without_the_electronic_search": {"r²SCAN": [{"eV_higher": 0.1, "bonded_to": "two Hf and one Ru"}, {"eV_higher": 0.45, "bonded_to": "three Hf and one Ru"}, {"eV_higher": 0.5, "bonded_to": "three Ru and one Hf"}, {"eV_higher": 0.53, "bonded_to": "three Ru and one Hf"}]}, "electrons": {"HSE06": {"oxide_edges_nearest_the_defect_in_the_clean_stack_eV": {"valence": -3.21, "conduction": 2.34}, "those_edges_as_the_layer_of_defects_shifts_them_eV": {"valence": -3.23, "conduction": 2.32}, "peaks_that_it_adds_in_that_gap": "none found", "bader_electrons_gained_by_the_electrode": -0.95, "bader_charges": {"O205": -1.32, "Hf108": 2.62, "Hf103": 2.58, "Ru62": 0.08, "Hf157": 2.61}, "their_changes_from_the_clean_stack": {"Hf108": 0.02, "Hf103": 0.04, "Ru62": 0.39, "Hf157": 0.04}, "shift_of_the_oxide's_bands_eV_by_distance_from_that_interface": {"5 Å": 0.01, "7 Å": -0.04, "10 Å": -0.02, "13 Å": 0.0, "15 Å": 0.0}}, "LAK": {"oxide_edges_nearest_the_defect_in_the_clean_stack_eV": {"valence": -2.65, "conduction": 1.93}, "those_edges_as_the_layer_of_defects_shifts_them_eV": {"valence": -2.67, "conduction": 1.91}, "peaks_that_it_adds_in_that_gap": "none found", "bader_electrons_gained_by_the_electrode": -0.98, "bader_charges": {"O205": -1.33, "Hf108": 2.62, "Hf103": 2.58, "Ru62": 0.09, "Hf157": 2.61}, "their_changes_from_the_clean_stack": {"Hf108": 0.01, "Hf103": 0.03, "Ru62": 0.4, "Hf157": 0.03}, "spin_on_the_near_atoms_muB": 0.04, "shift_of_the_oxide's_bands_eV_by_distance_from_that_interface": {"5 Å": 0.0, "7 Å": -0.04, "10 Å": -0.02, "13 Å": 0.0, "15 Å": 0.0}}, "r²SCAN": {"oxide_edges_nearest_the_defect_in_the_clean_stack_eV": {"valence": -2.57, "conduction": 1.87}, "those_edges_as_the_layer_of_defects_shifts_them_eV": {"valence": -2.6, "conduction": 1.85}, "peaks_that_it_adds_in_that_gap": "none found", "bader_electrons_gained_by_the_electrode": -0.93, "bader_charges": {"O205": -1.3, "Hf108": 2.57, "Hf103": 2.52, "Ru62": 0.09, "Hf157": 2.56}, "their_changes_from_the_clean_stack": {"Hf108": 0.02, "Hf103": 0.04, "Ru62": 0.39, "Hf157": 0.03}, "spin_on_the_near_atoms_muB": 0.0, "shift_of_the_oxide's_bands_eV_by_distance_from_that_interface": {"5 Å": 0.0, "7 Å": -0.04, "10 Å": -0.02, "13 Å": 0.0, "15 Å": 0.0}}, "PBEsol": {"oxide_edges_nearest_the_defect_in_the_clean_stack_eV": {"valence": -2.29, "conduction": 1.6}, "those_edges_as_the_layer_of_defects_shifts_them_eV": {"valence": -2.32, "conduction": 1.57}, "peaks_that_it_adds_in_that_gap": "none found", "bader_electrons_gained_by_the_electrode": -0.87, "bader_charges": {"O205": -1.24, "Hf108": 2.45, "Hf103": 2.4, "Ru62": 0.08, "Hf157": 2.44}, "their_changes_from_the_clean_stack": {"Hf108": 0.02, "Hf103": 0.04, "Ru62": 0.36, "Hf157": 0.04}, "spin_on_the_near_atoms_muB": 0.0, "shift_of_the_oxide's_bands_eV_by_distance_from_that_interface": {"5 Å": -0.02, "7 Å": -0.05, "10 Å": -0.03, "13 Å": -0.01, "15 Å": -0.01}}}, "run_times": ["survey of an interstitial's places with the learned potential PET-MAD (205 atoms): 124 s on 16 vCPUs (AMD EPYC).", "search of the defect's forms with the learned potential PET-MAD (205 atoms): 286 s on 16 vCPUs (AMD EPYC).", "relaxation with r²SCAN, 8 runs (204 to 205 atoms): 102 to 609 s each on 16 vCPUs (AMD EPYC).", "single point with r²SCAN, 4 runs (204 to 205 atoms): 448 to 1,930 s each on 16 vCPUs (AMD EPYC).", "relaxations with a learned potential, and not DFT (205 atoms): 16 s on one shared H100.", "single point with HSE06, 3 runs (204 to 205 atoms): 66 to 1,235 s each on one H200.", "single point with LAK, 2 runs (204 to 205 atoms): 3,866 to 6,884 s each on 16 vCPUs (AMD EPYC).", "single point with PBEsol, 2 runs (204 to 205 atoms): 479 to 920 s each on 16 vCPUs (AMD EPYC, Intel Xeon)."]}